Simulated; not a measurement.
{"material": "amorphous Al₀.₇P₀.₃O₁.₈ on GaN", "family": "amorphous insulators on GaN and silicon carbide", "design": {"channel": "GaN", "host": "Al", "guest": "P", "share": 0.3, "nitrogen": 0}, "what": "one periodic stack of amorphous Al₀.₇P₀.₃O₁.₈ and GaN(0001), with two interfaces", "formula": "Al31Ga120H18N120O88P13", "method": "Quenched from the melt with the learned potential PET-MAD, and partly relaxed in r²SCAN with the channel's inner planes held. The barriers use this stack's line-up, HSE06 edges for the channel, and dielectric-dependent PBE0 edges for the vibrating glass. The channel is two mirrored halves, whose backs are capped with hydrogen and face each other across a gap.", "check_against_measurements": {"summary": "Barriers for holes were compared with 18 photoemission values from three groups, mostly of simple oxides on GaN. A change of insulator within one group's values was 0.63 eV off, against 1.03 eV for predicting no change, but among the metal oxides alone it was hardly better than predicting no change. Barriers for electrons failed the same check (1.6 eV off, no better than no change), and oxynitrides, the interface's own dipole and the other properties are unchecked.", "properties": {"barrier for holes": {"bar": "missed, with an error in a change of 0.63 eV, where 0.5 was allowed and predicting no change gives 1.03", "least_change_taken_as_resolved": "0.65 eV"}}, "failed": {"barrier for electrons": "an error in a change of 1.63 eV, against a bar of 0.50 and 1.60 for predicting no change"}}, "caveats": ["The hybrid's gaps of these glasses can miss those of real films by about 2 eV either way. Silica's is 9.9 eV against a measured 8.9 (Afanas'ev and Stesmans, 2000), and MgO's barriers on GaN are 2.3 eV for holes and 0.1 for electrons, against a measured 1.2 and 2.8 (Supardan and colleagues, 2019)."], "caution": "Some of these results are doubtful; see the notes after them.", "against_photoemission": "This very pair wasn't compared. In the check's Al₂O₃ on GaN, the insulator's conduction edge over the channel's valence edge is 0.13 eV above the median of 3 series of measurements (whose values span 0.8 eV), and the barrier for holes is within 0.1 eV of the median of 2 series of measurements (whose values span 0.8 eV). This design may miss by another amount.", "quench_ps": 13.8, "barriers_ev": {"electrons": 3.722, "holes": 1.716}, "r2scan_gap_at_one_k_point_ev": 1.955, "largest_force_left_ev_angstrom": 0.057, "structure_from_learned_potential": {"lattice_angstrom": [[9.567, 5.524, 0.0], [-9.567, 5.524, 0.0], [0.0, 0.0, 46.829]], "sites_fractional": [["Ga", 0.0047, 0.5116, 0.6015], ["Ga", 0.1726, 0.8506, 0.5981], ["Ga", 0.9806, 0.9843, 0.6034], ["Ga", 0.1644, 0.3322, 0.6014], ["Ga", 0.3393, 0.6701, 0.5976], ["Ga", 0.3371, 0.1722, 0.5981], ["Ga", 0.5113, 0.5046, 0.6005], ["Ga", 0.6645, 0.8272, 0.598], ["Ga", 0.5158, 0.0037, 0.5978], ["Ga", 0.6733, 0.3348, 0.599], ["Ga", 0.8425, 0.6848, 0.5956], ["Ga", 0.8502, 0.158, 0.5977], ["N", 0.1712, 0.6762, 0.587], ["N", 0.3478, 0.0081, 0.5864], ["N", 0.1642, 0.1652, 0.5875], ["N", 0.337, 0.4979, 0.5874], ["N", 0.5007, 0.8332, 0.584], ["N", 0.5065, 0.3357, 0.586], ["N", 0.6657, 0.6639, 0.583], ["N", 0.825, 0.987, 0.5825], ["N", 0.6824, 0.173, 0.5859], ["N", 0.8379, 0.5083, 0.5877], ["N", 0.0126, 0.8431, 0.5821], ["N", 0.0037, 0.3427, 0.5866], ["Ga", 0.1668, 0.6681, 0.5443], ["Ga", 0.3352, 0.0009, 0.5438], ["Ga", 0.1645, 0.1653, 0.5452], ["Ga", 0.3339, 0.4985, 0.5446], ["Ga", 0.5007, 0.8332, 0.543], ["Ga", 0.5008, 0.3342, 0.5439], ["Ga", 0.6657, 0.6665, 0.5427], ["Ga", 0.8328, 0.9976, 0.5426], ["Ga", 0.6693, 0.1675, 0.5438], ["Ga", 0.8344, 0.5013, 0.5442], ["Ga", 0.0018, 0.8358, 0.5423], ["Ga", 0.001, 0.3351, 0.5443], ["N", 0.0, 0.5, 0.53], ["N", 0.1667, 0.8333, 0.53], ["N", 0.0, 0.0, 0.53], ["N", 0.1667, 0.3333, 0.53], ["N", 0.3333, 0.6667, 0.53], ["N", 0.3333, 0.1667, 0.53], ["N", 0.5, 0.5, 0.53], ["N", 0.6667, 0.8333, 0.53], ["N", 0.5, 0.0, 0.53], ["N", 0.6667, 0.3333, 0.53], ["N", 0.8333, 0.6667, 0.53], ["N", 0.8333, 0.1667, 0.53], ["Ga", 0.0, 0.5, 0.4882], ["Ga", 0.1667, 0.8333, 0.4882], ["Ga", 0.0, 0.0, 0.4882], ["Ga", 0.1667, 0.3333, 0.4882], ["Ga", 0.3333, 0.6667, 0.4882], ["Ga", 0.3333, 0.1667, 0.4882], ["Ga", 0.5, 0.5, 0.4882], ["Ga", 0.6667, 0.8333, 0.4882], ["Ga", 0.5, 0.0, 0.4882], ["Ga", 0.6667, 0.3333, 0.4882], ["Ga", 0.8333, 0.6667, 0.4882], ["Ga", 0.8333, 0.1667, 0.4882], ["N", 0.1667, 0.6667, 0.4746], ["N", 0.3333, 1.0, 0.4746], ["N", 0.1667, 0.1667, 0.4746], ["N", 0.3333, 0.5, 0.4746], ["N", 0.5, 0.8333, 0.4746], ["N", 0.5, 0.3333, 0.4746], ["N", 0.6667, 0.6667, 0.4746], ["N", 0.8333, 1.0, 0.4746], ["N", 0.6667, 0.1667, 0.4746], ["N", 0.8333, 0.5, 0.4746], ["N", 0.0, 0.8333, 0.4746], ["N", 1.0, 0.3333, 0.4746], ["Ga", 0.1667, 0.6667, 0.4328], ["Ga", 0.3333, 1.0, 0.4328], ["Ga", 0.1667, 0.1667, 0.4328], ["Ga", 0.3333, 0.5, 0.4328], ["Ga", 0.5, 0.8333, 0.4328], ["Ga", 0.5, 0.3333, 0.4328], ["Ga", 0.6667, 0.6667, 0.4328], ["Ga", 0.8333, 1.0, 0.4328], ["Ga", 0.6667, 0.1667, 0.4328], ["Ga", 0.8333, 0.5, 0.4328], ["Ga", 0.0, 0.8333, 0.4328], ["Ga", 1.0, 0.3333, 0.4328], ["N", 0.0, 0.5, 0.4191], ["N", 0.1667, 0.8333, 0.4191], ["N", 0.0, 0.0, 0.4191], ["N", 0.1667, 0.3333, 0.4191], ["N", 0.3333, 0.6667, 0.4191], ["N", 0.3333, 0.1667, 0.4191], ["N", 0.5, 0.5, 0.4191], ["N", 0.6667, 0.8333, 0.4191], ["N", 0.5, 0.0, 0.4191], ["N", 0.6667, 0.3333, 0.4191], ["N", 0.8333, 0.6667, 0.4191], ["N", 0.8333, 0.1667, 0.4191], ["Ga", 0.0, 0.5, 0.3773], ["Ga", 0.1667, 0.8333, 0.3773], ["Ga", 0.0, 0.0, 0.3773], ["Ga", 0.1667, 0.3333, 0.3773], ["Ga", 0.3333, 0.6667, 0.3773], ["Ga", 0.3333, 0.1667, 0.3773], ["Ga", 0.5, 0.5, 0.3773], ["Ga", 0.6667, 0.8333, 0.3773], ["Ga", 0.5, 0.0, 0.3773], ["Ga", 0.6667, 0.3333, 0.3773], ["Ga", 0.8333, 0.6667, 0.3773], ["Ga", 0.8333, 0.1667, 0.3773], ["N", 0.1667, 0.6667, 0.3636], ["N", 0.3333, 1.0, 0.3636], ["N", 0.1667, 0.1667, 0.3636], ["N", 0.3333, 0.5, 0.3636], ["N", 0.5, 0.8333, 0.3636], ["N", 0.5, 0.3333, 0.3636], ["N", 0.6667, 0.6667, 0.3636], ["N", 0.8333, 1.0, 0.3636], ["N", 0.6667, 0.1667, 0.3636], ["N", 0.8333, 0.5, 0.3636], ["N", 0.0, 0.8333, 0.3636], ["N", 1.0, 0.3333, 0.3636], ["H", 0.3333, 1.0, 0.3419], ["H", 0.1667, 0.1667, 0.3419], ["H", 0.3333, 0.5, 0.3419], ["H", 0.5, 0.8333, 0.3419], ["H", 0.6667, 0.6667, 0.3419], ["H", 0.6667, 0.1667, 0.3419], ["H", 0.8333, 0.5, 0.3419], ["H", 0.0, 0.8333, 0.3419], ["H", 1.0, 0.3333, 0.3419], ["Ga", 0.0012, 0.5032, 0.9984], ["Ga", 0.1685, 0.8341, 0.9999], ["Ga", 0.9982, 0.9981, 0.0035], ["Ga", 0.1698, 0.3375, 0.0027], ["Ga", 0.3307, 0.666, 0.9975], ["Ga", 0.3373, 0.1718, 0.0015], ["Ga", 0.4988, 0.5034, 0.0031], ["Ga", 0.6624, 0.8339, 0.9981], ["Ga", 0.4991, 0.0038, 0.0003], ["Ga", 0.6656, 0.3421, 0.0024], ["Ga", 0.8391, 0.6689, 0.9974], ["Ga", 0.8384, 0.1712, 0.0005], ["N", 0.167, 0.6649, 0.0135], ["N", 0.3334, 0.0033, 0.0138], ["N", 0.1674, 0.167, 0.0142], ["N", 0.3342, 0.5038, 0.0152], ["N", 0.4982, 0.8347, 0.0122], ["N", 0.4982, 0.3368, 0.0166], ["N", 0.6712, 0.6702, 0.012], ["N", 0.828, 0.9998, 0.014], ["N", 0.6692, 0.1729, 0.0124], ["N", 0.8375, 0.5054, 0.0134], ["N", 1.0, 0.8325, 0.0143], ["N", 0.0022, 0.3391, 0.0142], ["Ga", 0.1669, 0.6657, 0.0549], ["Ga", 0.3328, 0.9998, 0.0555], ["Ga", 0.1673, 0.1669, 0.056], ["Ga", 0.3335, 0.5012, 0.0562], ["Ga", 0.4994, 0.8326, 0.0546], ["Ga", 0.4995, 0.3335, 0.057], ["Ga", 0.6688, 0.668, 0.0548], ["Ga", 0.8317, 0.9997, 0.0556], ["Ga", 0.667, 0.1672, 0.0552], ["Ga", 0.8352, 0.502, 0.0553], ["Ga", 0.0, 0.8322, 0.0556], ["Ga", 0.0002, 0.335, 0.0557], ["N", 0.0, 0.5, 0.0691], ["N", 0.1667, 0.8333, 0.0691], ["N", 0.0, 0.0, 0.0691], ["N", 0.1667, 0.3333, 0.0691], ["N", 0.3333, 0.6667, 0.0691], ["N", 0.3333, 0.1667, 0.0691], ["N", 0.5, 0.5, 0.0691], ["N", 0.6667, 0.8333, 0.0691], ["N", 0.5, 0.0, 0.0691], ["N", 0.6667, 0.3333, 0.0691], ["N", 0.8333, 0.6667, 0.0691], ["N", 0.8333, 0.1667, 0.0691], ["Ga", 0.0, 0.5, 0.1109], ["Ga", 0.1667, 0.8333, 0.1109], ["Ga", 0.0, 0.0, 0.1109], ["Ga", 0.1667, 0.3333, 0.1109], ["Ga", 0.3333, 0.6667, 0.1109], ["Ga", 0.3333, 0.1667, 0.1109], ["Ga", 0.5, 0.5, 0.1109], ["Ga", 0.6667, 0.8333, 0.1109], ["Ga", 0.5, 0.0, 0.1109], ["Ga", 0.6667, 0.3333, 0.1109], ["Ga", 0.8333, 0.6667, 0.1109], ["Ga", 0.8333, 0.1667, 0.1109], ["N", 0.1667, 0.6667, 0.1246], ["N", 0.3333, 1.0, 0.1246], ["N", 0.1667, 0.1667, 0.1246], ["N", 0.3333, 0.5, 0.1246], ["N", 0.5, 0.8333, 0.1246], ["N", 0.5, 0.3333, 0.1246], ["N", 0.6667, 0.6667, 0.1246], ["N", 0.8333, 1.0, 0.1246], ["N", 0.6667, 0.1667, 0.1246], ["N", 0.8333, 0.5, 0.1246], ["N", 0.0, 0.8333, 0.1246], ["N", 1.0, 0.3333, 0.1246], ["Ga", 0.1667, 0.6667, 0.1664], ["Ga", 0.3333, 1.0, 0.1664], ["Ga", 0.1667, 0.1667, 0.1664], ["Ga", 0.3333, 0.5, 0.1664], ["Ga", 0.5, 0.8333, 0.1664], ["Ga", 0.5, 0.3333, 0.1664], ["Ga", 0.6667, 0.6667, 0.1664], ["Ga", 0.8333, 1.0, 0.1664], ["Ga", 0.6667, 0.1667, 0.1664], ["Ga", 0.8333, 0.5, 0.1664], ["Ga", 0.0, 0.8333, 0.1664], ["Ga", 1.0, 0.3333, 0.1664], ["N", 0.0, 0.5, 0.1801], ["N", 0.1667, 0.8333, 0.1801], ["N", 0.0, 0.0, 0.1801], ["N", 0.1667, 0.3333, 0.1801], ["N", 0.3333, 0.6667, 0.1801], ["N", 0.3333, 0.1667, 0.1801], ["N", 0.5, 0.5, 0.1801], ["N", 0.6667, 0.8333, 0.1801], ["N", 0.5, 0.0, 0.1801], ["N", 0.6667, 0.3333, 0.1801], ["N", 0.8333, 0.6667, 0.1801], ["N", 0.8333, 0.1667, 0.1801], ["Ga", 0.0, 0.5, 0.2218], ["Ga", 0.1667, 0.8333, 0.2218], ["Ga", 0.0, 0.0, 0.2218], ["Ga", 0.1667, 0.3333, 0.2218], ["Ga", 0.3333, 0.6667, 0.2218], ["Ga", 0.3333, 0.1667, 0.2218], ["Ga", 0.5, 0.5, 0.2218], ["Ga", 0.6667, 0.8333, 0.2218], ["Ga", 0.5, 0.0, 0.2218], ["Ga", 0.6667, 0.3333, 0.2218], ["Ga", 0.8333, 0.6667, 0.2218], ["Ga", 0.8333, 0.1667, 0.2218], ["N", 0.1667, 0.6667, 0.2355], ["N", 0.3333, 1.0, 0.2355], ["N", 0.1667, 0.1667, 0.2355], ["N", 0.3333, 0.5, 0.2355], ["N", 0.5, 0.8333, 0.2355], ["N", 0.5, 0.3333, 0.2355], ["N", 0.6667, 0.6667, 0.2355], ["N", 0.8333, 1.0, 0.2355], ["N", 0.6667, 0.1667, 0.2355], ["N", 0.8333, 0.5, 0.2355], ["N", 0.0, 0.8333, 0.2355], ["N", 1.0, 0.3333, 0.2355], ["H", 0.3333, 1.0, 0.2573], ["H", 0.1667, 0.1667, 0.2573], ["H", 0.3333, 0.5, 0.2573], ["H", 0.5, 0.8333, 0.2573], ["H", 0.6667, 0.6667, 0.2573], ["H", 0.6667, 0.1667, 0.2573], ["H", 0.8333, 0.5, 0.2573], ["H", 0.0, 0.8333, 0.2573], ["H", 1.0, 0.3333, 0.2573], ["O", 0.3084, 0.3716, 0.6984], ["O", 0.9064, 0.6946, 0.7326], ["O", 0.8596, 0.0473, 0.8691], ["P", 0.413, 0.3275, 0.7124], ["O", 0.0819, 0.6208, 0.7429], ["P", 0.6415, 0.358, 0.8435], ["O", 0.0405, 0.963, 0.7859], ["O", 0.164, 0.8071, 0.9626], ["P", 0.6936, 0.8254, 0.7041], ["O", 0.3744, 0.5308, 0.851], ["Al", 0.1842, 0.1085, 0.8017], ["O", 0.6492, 0.4189, 0.9675], ["O", 0.6278, 0.9322, 0.7768], ["O", 0.7944, 0.8137, 0.7729], ["O", 0.2212, 0.9257, 0.8759], ["O", 0.6017, 0.2535, 0.8193], ["O", 0.622, 0.7842, 0.6364], ["P", 0.5086, 0.3656, 0.9522], ["O", 0.5512, 0.2831, 0.7676], ["Al", 0.7317, 0.7131, 0.6505], ["P", 0.1974, 0.4161, 0.7069], ["P", 0.9005, 0.8598, 0.7976], ["Al", 0.2355, 0.0711, 0.8571], ["Al", 0.8643, 0.2743, 0.7028], ["O", 0.4013, 0.9781, 0.7204], ["O", 0.3951, 0.2209, 0.9628], ["O", 0.3234, 0.228, 0.8783], ["O", 0.7621, 0.1829, 0.7305], ["Al", 0.9458, 0.578, 0.6737], ["Al", 0.4759, 0.2435, 0.8946], ["O", 0.9446, 0.1119, 0.6271], ["O", 0.0522, 0.2887, 0.6981], ["O", 0.7972, 0.5894, 0.6637], ["O", 0.9047, 0.7371, 0.8108], ["O", 0.6709, 0.311, 0.6397], ["P", 0.168, 0.7664, 0.8776], ["O", 0.1753, 0.3246, 0.9631], ["O", 0.4623, 0.4743, 0.9617], ["O", 0.8356, 0.1871, 0.6682], ["O", 0.8291, 0.7455, 0.8657], ["O", 0.6186, 0.999, 0.9198], ["Al", 0.6719, 0.16, 0.6551], ["O", 0.1474, 0.9387, 0.6335], ["O", 0.882, 0.7097, 0.9566], ["O", 0.9645, 0.4985, 0.9571], ["O", 0.6781, 0.8226, 0.9583], ["O", 0.2253, 0.5404, 0.6886], ["P", 0.2186, 0.0641, 0.6539], ["Al", 0.9706, 0.203, 0.8913], ["O", 0.5813, 0.5263, 0.6381], ["O", 0.8652, 0.8038, 0.6258], ["P", 0.0124, 0.2594, 0.7907], ["O", 0.4481, 0.4162, 0.7927], ["O", 0.2967, 0.1315, 0.7735], ["Al", 0.434, 0.7237, 0.8569], ["O", 0.3449, 0.6752, 0.6376], ["O", 0.927, 0.3159, 0.9069], ["O", 0.3793, 0.87, 0.6713], ["Al", 0.76, 0.0532, 0.751], ["O", 0.6155, 0.2801, 0.8723], ["O", 0.7968, 0.8655, 0.9132], ["P", 0.5367, 0.4109, 0.7683], ["Al", 0.7794, 0.861, 0.8753], ["O", 0.8925, 0.2023, 0.9621], ["Al", 0.449, 0.154, 0.7961], ["O", 0.9236, 0.2164, 0.8181], ["O", 0.3077, 0.4546, 0.9087], ["O", 0.8777, 0.4281, 0.6933], ["O", 0.143, 0.2474, 0.7982], ["O", 0.7762, 0.9508, 0.7235], ["O", 0.1, 0.2789, 0.864], ["Al", 0.6535, 0.8465, 0.8068], ["O", 0.5681, 0.8242, 0.69], ["O", 0.5465, 0.4234, 0.8454], ["O", 0.5325, 0.378, 0.6913], ["Al", 0.6314, 0.8499, 0.9201], ["P", 0.563, 0.0861, 0.934], ["Al", 0.3065, 0.4775, 0.9441], ["Al", 0.315, 0.0258, 0.7475], ["O", 0.7923, 0.477, 0.8415], ["O", 0.3308, 0.6285, 0.9601], ["O", 0.0714, 0.7178, 0.695], ["O", 0.278, 0.0192, 0.6796], ["O", 0.3413, 0.1787, 0.7204], ["O", 0.6844, 0.2328, 0.9414], ["P", 0.0572, 0.7292, 0.7276], ["Al", 0.6364, 0.4304, 0.6598], ["O", 0.5256, 0.3758, 0.9204], ["O", 0.0405, 0.556, 0.6426], ["O", 0.2092, 0.4518, 0.7378], ["O", 0.8382, 0.933, 0.8175], ["O", 0.6431, 0.6927, 0.7227], ["P", 0.4061, 0.996, 0.6885], ["Al", 0.5027, 0.8258, 0.6546], ["O", 0.4972, 0.8371, 0.8248], ["O", 0.4896, 0.0088, 0.9614], ["O", 0.2923, 0.7405, 0.8731], ["O", 0.5441, 0.1269, 0.6809], ["Al", 0.2761, 0.3767, 0.8757], ["O", 0.1195, 0.1107, 0.6656], ["Al", 0.8702, 0.3245, 0.9396], ["O", 0.7906, 0.8222, 0.6813], ["Al", 0.0147, 0.2016, 0.6593], ["O", 0.3182, 0.693, 0.7779], ["O", 0.0917, 0.0562, 0.8386], ["O", 0.1521, 0.8749, 0.7393], ["Al", 0.1742, 0.5582, 0.7628], ["O", 0.4147, 0.9955, 0.7784], ["O", 0.4605, 0.0998, 0.9145], ["Al", 0.8892, 0.6609, 0.8448], ["Al", 0.0292, 0.1696, 0.9493], ["O", 0.0431, 0.1404, 0.915], ["O", 0.1451, 0.3672, 0.6413], ["O", 0.6089, 0.6826, 0.8173], ["Al", 0.8502, 0.8472, 0.9465], ["O", 0.0564, 0.4103, 0.7832], ["O", 0.6796, 0.5386, 0.7674], ["O", 0.5826, 0.7905, 0.8827], ["O", 0.3449, 0.1856, 0.6386], ["Al", 0.4415, 0.8585, 0.7877], ["Al", 0.7611, 0.6875, 0.7468], ["Al", 0.4892, 0.5171, 0.825], ["O", 0.0963, 0.7093, 0.9072], ["O", 0.4606, 0.421, 0.7398], ["Al", 0.1898, 0.5405, 0.6521], ["O", 0.9803, 0.001, 0.9642], ["Al", 0.9826, 0.1282, 0.8408], ["Al", 0.0331, 0.6806, 0.9427], ["O", 0.5825, 0.0027, 0.635], ["O", 0.3251, 0.1103, 0.8245], ["O", 0.9269, 0.1517, 0.7677], ["O", 0.0577, 0.6922, 0.8546]]}, "structure_after_r2scan": {"lattice_angstrom": [[9.567, 5.524, 0.0], [-9.567, 5.524, 0.0], [0.0, 0.0, 46.829]], "sites_fractional": [["Ga", 0.0009, 0.5079, 0.6017], ["Ga", 0.1686, 0.847, 0.5978], ["Ga", 0.9781, 0.9803, 0.604], ["Ga", 0.1608, 0.3291, 0.6016], ["Ga", 0.3359, 0.6666, 0.5977], ["Ga", 0.3331, 0.169, 0.5986], ["Ga", 0.5071, 0.5006, 0.6003], ["Ga", 0.6616, 0.8233, 0.5984], ["Ga", 0.512, 0.9998, 0.5981], ["Ga", 0.6694, 0.3305, 0.5994], ["Ga", 0.8379, 0.6804, 0.5957], ["Ga", 0.8471, 0.1544, 0.5977], ["N", 0.1677, 0.6728, 0.587], ["N", 0.3444, 0.0053, 0.5866], ["N", 0.1616, 0.1631, 0.5875], ["N", 0.3338, 0.4949, 0.5873], ["N", 0.4979, 0.83, 0.5841], ["N", 0.5031, 0.3317, 0.5861], ["N", 0.6618, 0.6602, 0.583], ["N", 0.8226, 0.9833, 0.5826], ["N", 0.6793, 0.1691, 0.5862], ["N", 0.8341, 0.5043, 0.5878], ["N", 0.008, 0.8387, 0.5822], ["N", 0.0006, 0.3398, 0.5866], ["Ga", 0.1664, 0.6677, 0.5443], ["Ga", 0.3349, 0.0008, 0.5439], ["Ga", 0.1642, 0.1653, 0.5453], ["Ga", 0.3335, 0.4981, 0.5447], ["Ga", 0.5006, 0.833, 0.5432], ["Ga", 0.5003, 0.3338, 0.5441], ["Ga", 0.6654, 0.6663, 0.5428], ["Ga", 0.8325, 0.9971, 0.5428], ["Ga", 0.6691, 0.1671, 0.544], ["Ga", 0.834, 0.5008, 0.5445], ["Ga", 0.0012, 0.8354, 0.5424], ["Ga", 0.0006, 0.3347, 0.5444], ["N", 0.0, 0.5, 0.53], ["N", 0.1667, 0.8333, 0.53], ["N", 0.0, 0.0, 0.53], ["N", 0.1667, 0.3333, 0.53], ["N", 0.3333, 0.6667, 0.53], ["N", 0.3333, 0.1667, 0.53], ["N", 0.5, 0.5, 0.53], ["N", 0.6667, 0.8333, 0.53], ["N", 0.5, 0.0, 0.53], ["N", 0.6667, 0.3333, 0.53], ["N", 0.8333, 0.6667, 0.53], ["N", 0.8333, 0.1667, 0.53], ["Ga", 0.0, 0.5, 0.4882], ["Ga", 0.1667, 0.8333, 0.4882], ["Ga", 0.0, 0.0, 0.4882], ["Ga", 0.1667, 0.3333, 0.4882], ["Ga", 0.3333, 0.6667, 0.4882], ["Ga", 0.3333, 0.1667, 0.4882], ["Ga", 0.5, 0.5, 0.4882], ["Ga", 0.6667, 0.8333, 0.4882], ["Ga", 0.5, 0.0, 0.4882], ["Ga", 0.6667, 0.3333, 0.4882], ["Ga", 0.8333, 0.6667, 0.4882], ["Ga", 0.8333, 0.1667, 0.4882], ["N", 0.1667, 0.6667, 0.4746], ["N", 0.3333, 1.0, 0.4746], ["N", 0.1667, 0.1667, 0.4746], ["N", 0.3333, 0.5, 0.4746], ["N", 0.5, 0.8333, 0.4746], ["N", 0.5, 0.3333, 0.4746], ["N", 0.6667, 0.6667, 0.4746], ["N", 0.8333, 1.0, 0.4746], ["N", 0.6667, 0.1667, 0.4746], ["N", 0.8333, 0.5, 0.4746], ["N", 0.0, 0.8333, 0.4746], ["N", 1.0, 0.3333, 0.4746], ["Ga", 0.1667, 0.6667, 0.4328], ["Ga", 0.3333, 1.0, 0.4328], ["Ga", 0.1667, 0.1667, 0.4328], ["Ga", 0.3333, 0.5, 0.4328], ["Ga", 0.5, 0.8333, 0.4328], ["Ga", 0.5, 0.3333, 0.4328], ["Ga", 0.6667, 0.6667, 0.4328], ["Ga", 0.8333, 1.0, 0.4328], ["Ga", 0.6667, 0.1667, 0.4328], ["Ga", 0.8333, 0.5, 0.4328], ["Ga", 0.0, 0.8333, 0.4328], ["Ga", 1.0, 0.3333, 0.4328], ["N", 0.0, 0.5, 0.4191], ["N", 0.1667, 0.8333, 0.4191], ["N", 0.0, 0.0, 0.4191], ["N", 0.1667, 0.3333, 0.4191], ["N", 0.3333, 0.6667, 0.4191], ["N", 0.3333, 0.1667, 0.4191], ["N", 0.5, 0.5, 0.4191], ["N", 0.6667, 0.8333, 0.4191], ["N", 0.5, 0.0, 0.4191], ["N", 0.6667, 0.3333, 0.4191], ["N", 0.8333, 0.6667, 0.4191], ["N", 0.8333, 0.1667, 0.4191], ["Ga", 0.0, 0.5, 0.3773], ["Ga", 0.1667, 0.8333, 0.3773], ["Ga", 0.0, 0.0, 0.3773], ["Ga", 0.1667, 0.3333, 0.3773], ["Ga", 0.3333, 0.6667, 0.3773], ["Ga", 0.3333, 0.1667, 0.3773], ["Ga", 0.5, 0.5, 0.3773], ["Ga", 0.6667, 0.8333, 0.3773], ["Ga", 0.5, 0.0, 0.3773], ["Ga", 0.6667, 0.3333, 0.3773], ["Ga", 0.8333, 0.6667, 0.3773], ["Ga", 0.8333, 0.1667, 0.3773], ["N", 0.1667, 0.6667, 0.3636], ["N", 0.3333, 1.0, 0.3636], ["N", 0.1667, 0.1667, 0.3636], ["N", 0.3333, 0.5, 0.3636], ["N", 0.5, 0.8333, 0.3636], ["N", 0.5, 0.3333, 0.3636], ["N", 0.6667, 0.6667, 0.3636], ["N", 0.8333, 1.0, 0.3636], ["N", 0.6667, 0.1667, 0.3636], ["N", 0.8333, 0.5, 0.3636], ["N", 0.0, 0.8333, 0.3636], ["N", 1.0, 0.3333, 0.3636], ["H", 0.3333, 1.0, 0.3419], ["H", 0.1667, 0.1667, 0.3419], ["H", 0.3333, 0.5, 0.3419], ["H", 0.5, 0.8333, 0.3419], ["H", 0.6667, 0.6667, 0.3419], ["H", 0.6667, 0.1667, 0.3419], ["H", 0.8333, 0.5, 0.3419], ["H", 0.0, 0.8333, 0.3419], ["H", 1.0, 0.3333, 0.3419], ["Ga", 0.0001, 0.5017, 0.9981], ["Ga", 0.1671, 0.832, 0.9994], ["Ga", 0.9978, 0.9971, 0.0031], ["Ga", 0.1689, 0.3365, 0.0024], ["Ga", 0.3299, 0.6649, 0.9973], ["Ga", 0.3368, 0.1706, 0.0012], ["Ga", 0.4982, 0.5023, 0.0028], ["Ga", 0.6619, 0.8327, 0.9981], ["Ga", 0.4983, 0.0023, 0.0001], ["Ga", 0.6653, 0.3415, 0.0021], ["Ga", 0.8379, 0.6677, 0.9973], ["Ga", 0.8377, 0.1697, 0.0003], ["N", 0.1661, 0.6633, 0.0134], ["N", 0.3323, 0.0019, 0.0136], ["N", 0.1671, 0.1661, 0.014], ["N", 0.3339, 0.5025, 0.015], ["N", 0.4976, 0.8336, 0.0122], ["N", 0.498, 0.336, 0.0163], ["N", 0.6702, 0.6688, 0.012], ["N", 0.8279, 0.999, 0.0139], ["N", 0.6686, 0.1721, 0.0122], ["N", 0.8369, 0.5045, 0.0133], ["N", 0.9992, 0.8316, 0.0142], ["N", 0.0016, 0.3382, 0.0141], ["Ga", 0.1667, 0.6655, 0.0547], ["Ga", 0.3325, 0.9997, 0.0553], ["Ga", 0.1673, 0.1667, 0.0558], ["Ga", 0.3333, 0.5011, 0.056], ["Ga", 0.4992, 0.8324, 0.0545], ["Ga", 0.4994, 0.3335, 0.0568], ["Ga", 0.6685, 0.6677, 0.0547], ["Ga", 0.8316, 0.9995, 0.0555], ["Ga", 0.6669, 0.1672, 0.055], ["Ga", 0.8352, 0.5019, 0.0551], ["Ga", 1.0, 0.8321, 0.0554], ["Ga", 0.0002, 0.3351, 0.0555], ["N", 0.0, 0.5, 0.0691], ["N", 0.1667, 0.8333, 0.0691], ["N", 0.0, 0.0, 0.0691], ["N", 0.1667, 0.3333, 0.0691], ["N", 0.3333, 0.6667, 0.0691], ["N", 0.3333, 0.1667, 0.0691], ["N", 0.5, 0.5, 0.0691], ["N", 0.6667, 0.8333, 0.0691], ["N", 0.5, 0.0, 0.0691], ["N", 0.6667, 0.3333, 0.0691], ["N", 0.8333, 0.6667, 0.0691], ["N", 0.8333, 0.1667, 0.0691], ["Ga", 0.0, 0.5, 0.1109], ["Ga", 0.1667, 0.8333, 0.1109], ["Ga", 0.0, 0.0, 0.1109], ["Ga", 0.1667, 0.3333, 0.1109], ["Ga", 0.3333, 0.6667, 0.1109], ["Ga", 0.3333, 0.1667, 0.1109], ["Ga", 0.5, 0.5, 0.1109], ["Ga", 0.6667, 0.8333, 0.1109], ["Ga", 0.5, 0.0, 0.1109], ["Ga", 0.6667, 0.3333, 0.1109], ["Ga", 0.8333, 0.6667, 0.1109], ["Ga", 0.8333, 0.1667, 0.1109], ["N", 0.1667, 0.6667, 0.1246], ["N", 0.3333, 1.0, 0.1246], ["N", 0.1667, 0.1667, 0.1246], ["N", 0.3333, 0.5, 0.1246], ["N", 0.5, 0.8333, 0.1246], ["N", 0.5, 0.3333, 0.1246], ["N", 0.6667, 0.6667, 0.1246], ["N", 0.8333, 1.0, 0.1246], ["N", 0.6667, 0.1667, 0.1246], ["N", 0.8333, 0.5, 0.1246], ["N", 0.0, 0.8333, 0.1246], ["N", 1.0, 0.3333, 0.1246], ["Ga", 0.1667, 0.6667, 0.1664], ["Ga", 0.3333, 1.0, 0.1664], ["Ga", 0.1667, 0.1667, 0.1664], ["Ga", 0.3333, 0.5, 0.1664], ["Ga", 0.5, 0.8333, 0.1664], ["Ga", 0.5, 0.3333, 0.1664], ["Ga", 0.6667, 0.6667, 0.1664], ["Ga", 0.8333, 1.0, 0.1664], ["Ga", 0.6667, 0.1667, 0.1664], ["Ga", 0.8333, 0.5, 0.1664], ["Ga", 0.0, 0.8333, 0.1664], ["Ga", 1.0, 0.3333, 0.1664], ["N", 0.0, 0.5, 0.1801], ["N", 0.1667, 0.8333, 0.1801], ["N", 0.0, 0.0, 0.1801], ["N", 0.1667, 0.3333, 0.1801], ["N", 0.3333, 0.6667, 0.1801], ["N", 0.3333, 0.1667, 0.1801], ["N", 0.5, 0.5, 0.1801], ["N", 0.6667, 0.8333, 0.1801], ["N", 0.5, 0.0, 0.1801], ["N", 0.6667, 0.3333, 0.1801], ["N", 0.8333, 0.6667, 0.1801], ["N", 0.8333, 0.1667, 0.1801], ["Ga", 0.0, 0.5, 0.2218], ["Ga", 0.1667, 0.8333, 0.2218], ["Ga", 0.0, 0.0, 0.2218], ["Ga", 0.1667, 0.3333, 0.2218], ["Ga", 0.3333, 0.6667, 0.2218], ["Ga", 0.3333, 0.1667, 0.2218], ["Ga", 0.5, 0.5, 0.2218], ["Ga", 0.6667, 0.8333, 0.2218], ["Ga", 0.5, 0.0, 0.2218], ["Ga", 0.6667, 0.3333, 0.2218], ["Ga", 0.8333, 0.6667, 0.2218], ["Ga", 0.8333, 0.1667, 0.2218], ["N", 0.1667, 0.6667, 0.2355], ["N", 0.3333, 1.0, 0.2355], ["N", 0.1667, 0.1667, 0.2355], ["N", 0.3333, 0.5, 0.2355], ["N", 0.5, 0.8333, 0.2355], ["N", 0.5, 0.3333, 0.2355], ["N", 0.6667, 0.6667, 0.2355], ["N", 0.8333, 1.0, 0.2355], ["N", 0.6667, 0.1667, 0.2355], ["N", 0.8333, 0.5, 0.2355], ["N", 0.0, 0.8333, 0.2355], ["N", 1.0, 0.3333, 0.2355], ["H", 0.3333, 1.0, 0.2573], ["H", 0.1667, 0.1667, 0.2573], ["H", 0.3333, 0.5, 0.2573], ["H", 0.5, 0.8333, 0.2573], ["H", 0.6667, 0.6667, 0.2573], ["H", 0.6667, 0.1667, 0.2573], ["H", 0.8333, 0.5, 0.2573], ["H", 0.0, 0.8333, 0.2573], ["H", 1.0, 0.3333, 0.2573], ["O", 0.2956, 0.3594, 0.6994], ["O", 0.8929, 0.682, 0.7331], ["O", 0.8555, 0.0403, 0.8692], ["P", 0.4036, 0.3188, 0.7131], ["O", 0.0702, 0.6109, 0.744], ["P", 0.6378, 0.3497, 0.8436], ["O", 0.033, 0.9533, 0.7867], ["O", 0.1569, 0.7991, 0.9624], ["P", 0.6826, 0.8169, 0.7047], ["O", 0.3693, 0.524, 0.8516], ["Al", 0.1765, 0.0987, 0.8026], ["O", 0.6472, 0.4168, 0.9672], ["O", 0.6217, 0.9252, 0.7775], ["O", 0.7875, 0.8071, 0.7736], ["O", 0.2158, 0.9183, 0.8764], ["O", 0.5971, 0.244, 0.8196], ["O", 0.6139, 0.7776, 0.6365], ["P", 0.5066, 0.3636, 0.952], ["O", 0.5415, 0.2771, 0.7687], ["Al", 0.7235, 0.7057, 0.6508], ["P", 0.1872, 0.4076, 0.7075], ["P", 0.8928, 0.8507, 0.7984], ["Al", 0.23, 0.0638, 0.8576], ["Al", 0.8536, 0.2649, 0.7034], ["O", 0.3842, 0.9636, 0.7203], ["O", 0.3925, 0.2191, 0.9625], ["O", 0.3186, 0.2226, 0.8785], ["O", 0.7484, 0.1729, 0.7307], ["Al", 0.9359, 0.5693, 0.6743], ["Al", 0.4715, 0.238, 0.8946], ["O", 0.9389, 0.1084, 0.6273], ["O", 0.0415, 0.2823, 0.6981], ["O", 0.7886, 0.5814, 0.6637], ["O", 0.8958, 0.7268, 0.8112], ["O", 0.6606, 0.3028, 0.64], ["P", 0.1631, 0.7592, 0.8778], ["O", 0.1728, 0.3223, 0.9629], ["O", 0.4605, 0.4727, 0.9613], ["O", 0.8238, 0.1777, 0.6687], ["O", 0.8268, 0.7376, 0.8667], ["O", 0.6132, 0.9917, 0.9203], ["Al", 0.6599, 0.1517, 0.656], ["O", 0.1362, 0.943, 0.6322], ["O", 0.8777, 0.7056, 0.9565], ["O", 0.9591, 0.4922, 0.957], ["O", 0.675, 0.8181, 0.9583], ["O", 0.2189, 0.5323, 0.6889], ["P", 0.2098, 0.062, 0.6542], ["Al", 0.9652, 0.1963, 0.891], ["O", 0.5737, 0.5195, 0.6379], ["O", 0.8562, 0.7972, 0.6259], ["P", 0.0019, 0.251, 0.7913], ["O", 0.4361, 0.4107, 0.7933], ["O", 0.2875, 0.1224, 0.774], ["Al", 0.4292, 0.7164, 0.8575], ["O", 0.3375, 0.6686, 0.6376], ["O", 0.9175, 0.3058, 0.9066], ["O", 0.367, 0.86, 0.6711], ["Al", 0.7513, 0.0466, 0.7515], ["O", 0.6112, 0.2732, 0.8725], ["O", 0.7942, 0.8628, 0.9132], ["P", 0.5255, 0.4039, 0.7693], ["Al", 0.7763, 0.854, 0.8753], ["O", 0.8905, 0.198, 0.962], ["Al", 0.4421, 0.1457, 0.7966], ["O", 0.9102, 0.2047, 0.8183], ["O", 0.3017, 0.4492, 0.9088], ["O", 0.8673, 0.4175, 0.6929], ["O", 0.1288, 0.2337, 0.7995], ["O", 0.7658, 0.9438, 0.7236], ["O", 0.0944, 0.2731, 0.8636], ["Al", 0.6469, 0.84, 0.8077], ["O", 0.5572, 0.815, 0.6903], ["O", 0.5438, 0.4163, 0.845], ["O", 0.5216, 0.3723, 0.6915], ["Al", 0.6275, 0.8435, 0.9201], ["P", 0.5573, 0.0789, 0.9343], ["Al", 0.3036, 0.475, 0.9441], ["Al", 0.3034, 0.0143, 0.7483], ["O", 0.7891, 0.4684, 0.8416], ["O", 0.3277, 0.626, 0.9599], ["O", 0.0606, 0.7075, 0.696], ["O", 0.263, 0.0069, 0.6791], ["O", 0.335, 0.1696, 0.7205], ["O", 0.6791, 0.2246, 0.9424], ["P", 0.0448, 0.7186, 0.7287], ["Al", 0.6267, 0.4233, 0.6602], ["O", 0.5235, 0.372, 0.9202], ["O", 0.0332, 0.5508, 0.6429], ["O", 0.1968, 0.4428, 0.7384], ["O", 0.8321, 0.9252, 0.8184], ["O", 0.6322, 0.6855, 0.7236], ["P", 0.3914, 0.9846, 0.6887], ["Al", 0.4943, 0.8186, 0.655], ["O", 0.4895, 0.8286, 0.8251], ["O", 0.4806, 0.0009, 0.9614], ["O", 0.2877, 0.7337, 0.8736], ["O", 0.5285, 0.1169, 0.6811], ["Al", 0.2693, 0.3695, 0.876], ["O", 0.1121, 0.1088, 0.6662], ["Al", 0.8649, 0.3178, 0.9395], ["O", 0.7784, 0.8116, 0.6819], ["Al", 0.0054, 0.197, 0.6597], ["O", 0.3131, 0.6866, 0.7774], ["O", 0.0856, 0.0471, 0.8393], ["O", 0.1384, 0.8649, 0.7402], ["Al", 0.1655, 0.5507, 0.7636], ["O", 0.4073, 0.9875, 0.7786], ["O", 0.4571, 0.095, 0.9146], ["Al", 0.8848, 0.6526, 0.8453], ["Al", 0.0275, 0.1671, 0.9489], ["O", 0.0439, 0.1399, 0.9147], ["O", 0.1368, 0.3627, 0.6413], ["O", 0.6046, 0.6773, 0.8186], ["Al", 0.8468, 0.8437, 0.9465], ["O", 0.0507, 0.4037, 0.7844], ["O", 0.6677, 0.5322, 0.7684], ["O", 0.579, 0.7837, 0.8829], ["O", 0.3385, 0.1826, 0.6392], ["Al", 0.4349, 0.8508, 0.7882], ["Al", 0.7504, 0.6797, 0.7477], ["Al", 0.4848, 0.5114, 0.8259], ["O", 0.0887, 0.701, 0.907], ["O", 0.4507, 0.4124, 0.7404], ["Al", 0.1826, 0.5353, 0.6527], ["O", 0.9779, 0.9981, 0.9638], ["Al", 0.9773, 0.1209, 0.8404], ["Al", 0.0256, 0.6738, 0.9425], ["O", 0.5725, 0.9957, 0.6356], ["O", 0.3196, 0.1036, 0.8251], ["O", 0.9198, 0.1485, 0.7673], ["O", 0.0553, 0.6859, 0.8542]]}, "definitions": "The barrier for holes is the channel's valence edge less the insulator's, and that for electrons is the insulator's conduction edge less the channel's. By our own rule, the glass's valence edge passes over one filled level for every 20 anions, which in oxides usually puts it 0.2 to 0.7 eV under the highest, and with nitrogen can put it further. Its conduction edge passes over up to as many empty levels that are spread over fewer than ten atoms.", "notes_on_the_results": {"known_limit": "Against 12 measured cases on GaN and SiC, ten of this method's conduction edges were within about 0.8 eV, as often high as low. MgO's was about 3 eV too low, and that of an oxide of Al and Ti 1.5 eV too high. So a change in the barrier for electrons between insulators was no better than predicting none. "}, "run_times": ["r²SCAN and HSE06 on the channel's crystal (4 atoms): 11 s on 16 vCPUs (Intel Xeon).", "melt, quench and vibrations of the glass with PET-MAD, 6 runs (112 atoms): 2,508 to 2,716 s each on 4 vCPUs (AMD EPYC).", "r²SCAN relaxation of the glass in the DFT code, 6 runs (112 atoms): 93 to 296 s each on 16 vCPUs (AMD EPYC, Intel Xeon).", "levels of the glass in the DFT code, once with HSE06 and twice with dielectric-dependent PBE0, 6 runs (112 atoms): 156 to 320 s each on 16 vCPUs (AMD EPYC).", "melt and quench of the insulator on the channel with PET-MAD, 10 runs (300 atoms): 800 to 1,832 s each on 16 vCPUs (AMD EPYC, Intel Xeon).", "r²SCAN relaxation of the stack in the DFT code, 10 runs (390 atoms): 252 to 470 s each on 16 vCPUs (AMD EPYC, Intel Xeon)."]}